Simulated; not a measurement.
{"formula": "ZrGe0.1Si0.9O4", "space_group": "I4_1/a", "property": "random alloy", "of": {"alloy": "ZrGe1-xSixO4", "x": 0.9}, "method": {"name": "r²SCAN on a special quasirandom cell of 120 atoms, at 0 K and without the entropy of mixing; the gap is HSE06's without spin–orbit coupling, self-consistent on one k-point, plus what a dense mesh adds in the end members, and with degenerate band edges averaged", "program": "The DFT code, and icet 4.0 for the arrangement"}, "notes": ["A point with no name holds a band edge of an end member, and in the alloy may lie on a valley's slope.", "In our tests two codes' mixing energies differed by up to 1.3 meV per atom, which here would be 0.09 eV in the interaction parameter.", "The cell holds only 2 Ge atoms, so it is a rough stand-in for a random alloy, above all for the bowing.", "The distances are means over each shared site's 4 nearest atoms.", "Our list of phases has no other structure of this formula, so none was compared.", "Coordinates of k are in the reciprocal axes of the conventional cell."], "values": {"band_gap_eV": 5.97, "band_gap_with_spin_orbit_eV": 5.97, "gap_type": "indirect", "valence_top_at": "Γ", "conduction_bottom_at": "near k = (0.39, 0.39, 0.89)", "least_direct_gap_eV": 6.09, "gaps_to_the_conduction_edge_at_other_points_eV": {"near k = (0, 0, 0.64)": 6.13, "near k = (0.55, 0.13, 0.02)": 6.13}, "bowing_at_this_x_eV": 0.19, "end_members_gaps_in_this_structure_eV": {"ZrGeO4": 5.78, "ZrSiO4": 5.98}, "mixing_energy_meV_per_atom": 1.7, "interaction_parameter_eV_per_shared_site": 0.115, "formation_energy_eV_per_atom": -3.296, "density_g_per_cm3": 5.24, "volume_Å3_per_atom": 9.92, "volume_above_vegards_law_percent": 0.0, "mean_nearest_neighbour_distances_Å": {"Ge–O": 1.76, "Si–O": 1.65}}, "structure": {"origin_choice": 2, "cell": {"a": 4.752, "c": 10.541}, "sites": [["Zr", "4a", 0, 0.25, 0.125], [{"Ge": 0.1, "Si": 0.9}, "4b", 0, 0.25, 0.625], ["O", "16f", 0.1584, 0.0095, 0.2973]], "relaxed_in": "r²SCAN", "starting_structure": "one between the relaxed ZrGeO4 and ZrSiO4, both begun in the structure of ZrGeO4, which is a measured one from the Crystallography Open Database"}, "ground_state": {"method": "r²SCAN", "program": "dft", "energy_above_hull_meV_per_atom": 64}, "notes_on_the_results": {"notes": ["The bowing is of the gap from Γ to near k = (0.39, 0.39, 0.89), which is 6.07 eV in ZrGeO4 and 5.98 in ZrSiO4.", "Among measured and predicted phases the hull is of ZrSiO4 (I4_1/amd) and ZrGeO4 (I4_1/a), and lies 62 meV per atom below the end members in this structure, from which the mixing energy is taken.", "The structure is the supercell's average, in ZrGeO4's symmetry, and the atoms lie up to 0.10 Å from its sites. A learned potential took the relaxation's first steps, and DFT finished it.", "The formation energy is relative to ω-Zr (lower in r²SCAN than its usual form), diamond Si, diamond Ge and O₂ molecules."], "on_the_method": {"known_error": "In our tests on crystals other than halides to which it gave 4 to 6 eV, HSE06 missed 14 measured band gaps by 0.4 eV on average, nearly always too narrow, and 28 edges of absorption by as much, either way."}}, "run_times": {"this_property": ["r²SCAN single point, 6 runs (12 atoms): from 7 s (75 k-points, spin-polarised) to 12 s (288 k-points) on 4 vCPUs, summing to 57 s.", "r²SCAN relaxation, 2 runs (12 atoms, 75 k-points, 5 steps): 7 to 9 s each on 4 vCPUs.", "r²SCAN relaxation (120 atoms, 2×2×2 k-mesh, 5 steps): 68 s on 16 vCPUs (AMD EPYC).", "r²SCAN single point with band energies, 7 runs (12 atoms): from 5 s (10 k-points, bands at 4 k-points) to 21 s (75 k-points, bands at 81 k-points) on 4 vCPUs, summing to 67 s.", "r²SCAN single point with band energies (120 atoms, 1 k-point, bands at 10 k-points): 40 s on 16 vCPUs (AMD EPYC).", "The learned potential PET-MAD, first guess at the structure, which DFT may not use (12 atoms): 16 s on 4 vCPUs (AMD EPYC).", "The learned potential PET-MAD, relaxations of the shaken end members, with the choice of their supercell (120 atoms): 34 s on 4 vCPUs (Intel Xeon).", "HSE06 single point with band energies, 4 runs (12 atoms, bands at 4 k-points): from 12 s (4×4×4 k-mesh) to 19 s (10 k-points) on 16 vCPUs (AMD EPYC), summing to 62 s.", "icet and the learned potential PET-MAD, search for a special quasirandom structure, and its relaxation to start DFT from (120 atoms): 39 s on 4 vCPUs (Intel Xeon).", "r²SCAN+SOC single point with band energies, 2 runs (12 atoms, 10 k-points, bands at 4 k-points): 9 to 10 s each on 4 vCPUs (AMD EPYC).", "HSE06 single point with unfolded bands (120 atoms, 1 k-point, bands at 4 k-points): 23 min on 16 vCPUs (AMD EPYC).", "Together these used 7.1 vCPU-hours.", "Its runs, timed or not, include those on its pure end members."]}}